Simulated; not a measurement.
{"formula": "UGeSe", "space_group": "I4/mmm", "property": "orbital make-up of the electronic states", "method": {"name": "r²SCAN, with Löwdin's projections of the states", "program": "our DFT code", "known_error": "In our tests on 61 crystals, our DFT code and VASP agreed within 0.05 eV on a centre and 1 point on a share nine times in ten, but another choice of orbitals often changes a share by 10 to 60% of itself, and typically moves a centre by 0.1 eV, or by 0.3 for an early metal's d and 0.7 for a metal's p."}, "notes": ["Our DFT code projects the states on free atoms' orbitals, made orthogonal by Löwdin's method, and our own script averages over energy, so counts and shares are approximate.", "A shell's centre is the mean energy of the middle 80% of its filled states, over all its element's atoms, and its marks are the means around their 10% and 90% points. Its count includes its share of the bonds, so a formally empty shell has one too.", "Energies are from the Fermi level, and states are counted down to −12 eV, or −17 for U 6d, Ge 4s, Ge 4p and Se 4p. A shell may have gaps between its marks, so its centre is a mean and needn't be a level. Weight in a distant band can pull a mark far out, and the centre too.", "In reality the 5f states of U are much changed by spin–orbit coupling and by correlation, which are left out, so their figures are only a rough guide.", "Densities of states are of both spins, and are converged to about 5%, except beside narrow peaks and in dips. Those at the Fermi level are averaged over about 0.1 eV, so beside a steep edge they take in its tail.", "The rest of the states lies in shells that aren't named, such as most elements' outer s, or in no orbital, as between the atoms. Most metals' empty p shells aren't projected on, so their neighbours' counts and shares take in part of that weight.", "The d shell of U is wide enough to take in part of the neighbours' states, so its weight in the filled states and at the Fermi level can be too high.", "These states are calculated without spin–orbit coupling, which would split Se 4p.", "The remaining notes are on the crystal's structure and ground state.", "A partly filled 5f shell has several states in r²SCAN, and a calculation can end in one that is up to 0.1 eV per atom above the lowest, with another gap and another ranking of the magnetic orders. In our tests, r²SCAN's volumes for metals with moments on uranium ran from 4% too small to 7% too large.", "DFT can miss strong correlation in the 5f bands of uranium, so the real states at the Fermi level may be quite different.", "r²SCAN can give a metal moments that are too large, or that the real one lacks, and can choose the wrong order."], "caution": "The crystal's structure or ground state is in some doubt; see the notes after the results.", "values": {"filled_shells": {"U 6d": {"electrons_per_atom": 2.5, "centre_eV": null, "lower_mark_eV": null, "upper_mark_eV": -0.9}, "U 5f": {"electrons_per_atom": 2.9, "centre_eV": -0.58, "lower_mark_eV": -2.4, "upper_mark_eV": -0.1}, "Ge 4s": {"electrons_per_atom": 1.3, "centre_eV": -7.92, "lower_mark_eV": -10.2, "upper_mark_eV": -3.9}, "Ge 4p": {"electrons_per_atom": 2.5, "centre_eV": -2.3, "lower_mark_eV": null, "upper_mark_eV": -0.7}, "Se 4p": {"electrons_per_atom": 4.3, "centre_eV": -3.4, "lower_mark_eV": -4.9, "upper_mark_eV": -1.8}}, "states_at_the_fermi_level_per_eV_per_atom": 0.87, "mean_states_per_eV_per_atom_in_ranges_from_the_fermi_level": {"−1.5 to 0 eV": 1.05, "−0.3 to 0 eV": 1.12, "0 to 0.3 eV": 0.71, "0 to 1.5 eV": 1.0}, "shares_at_the_fermi_level_percent": {"U 5f": 80, "Ge 4p": 8, "Se 4p": 5, "U 6d": 4, "Ge 4s": 1, "the rest": 1}, "states_at_the_fermi_level_per_eV_per_atom_of_its_element": {"U 6d": 0.11, "U 5f": 2.1, "Ge 4s": 0.032, "Ge 4p": 0.22, "Se 4p": 0.12}}, "structure": {"cell": {"a": 3.95, "c": 17.391}, "sites": [["U", "4e", 0, 0, 0.1336], ["Ge", "4c", 0, 0.5, 0], ["Se", "4e", 0, 0, 0.3124]], "relaxed_in": "r²SCAN", "starting_structure": "a measured one from the Crystallography Open Database"}, "ground_state": {"method": "r²SCAN", "program": "our DFT code", "energy_above_hull_meV_per_atom": 9, "magnetic_order": "antiferromagnetic", "kind_of_order_is_decided_in_this_method": false}, "notes_on_the_results": {"notes": ["Part of U 6d lies far down, among the s bands, which pull its lower mark down to −10.8 eV, and can pull its centre too, which comes out at −3.63 eV, so neither is given as a value.", "Part of Ge 4p lies far down, among the s bands, which pull its lower mark down to −7.0 eV, so that isn't given as a value.", "Within 1.5 eV of the Fermi level the density of states, per eV and atom and averaged over about 0.1 eV, is highest (2.18) at +1.35 eV. Within 1.5 eV of the Fermi level it is lowest (0.25) at +0.70 eV.", "The remaining notes are on the crystal's structure and ground state.", "The ground state's moments on uranium are the spins alone, without the orbital moments that spin–orbit coupling brings. The real moments on uranium, and their order, may be quite different, and in many such metals they vanish.", "The magnetic order is undecided, since the lowest states are too close to rank with confidence."]}, "run_times": {"this_property": ["Our DFT code, r²SCAN single point with density of states (6 atoms, 9×9×9 k-mesh, 17×17×17 k-mesh for the density of states, spin-polarised): 89 s on 16 vCPUs (AMD EPYC)."]}}